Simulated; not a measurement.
{"formula": "HoRh", "space_group": "Pm-3m", "property": "orbital make-up of the electronic states", "method": {"name": "r²SCAN, with Löwdin's projections of the states", "program": "our DFT code", "known_error": "In our tests on 61 crystals, our DFT code and VASP agreed within 0.05 eV on a centre and 1 point on a share nine times in ten, but another choice of orbitals often changes a share by 10 to 60% of itself, and typically moves a centre by 0.1 eV, or by 0.3 for an early metal's d and 0.7 for a metal's p."}, "notes": ["Our DFT code projects the states on free atoms' orbitals, made orthogonal by Löwdin's method, and our own script averages over energy, so counts and shares are approximate.", "A shell's centre is the mean energy of the middle 80% of its filled states, over all its element's atoms, and its marks are the means around their 10% and 90% points. Its count includes its share of the bonds, so a formally empty shell has one too.", "Energies are from the Fermi level, and states are counted down to −12 eV, or −17 for Ho 5d. A shell may have gaps between its marks, so its centre is a mean and needn't be a level. Weight in a distant band can pull a mark far out, and the centre too.", "Densities of states are of both spins, and are converged to about 5%, except beside narrow peaks and in dips. Those at the Fermi level are averaged over about 0.1 eV, so beside a steep edge they take in its tail.", "The rest of the states lies in shells that aren't named, such as most elements' outer s, or in no orbital, as between the atoms. Most metals' empty p shells aren't projected on, so their neighbours' counts and shares take in part of that weight.", "The d shell of Ho is wide enough to take in part of the neighbours' states, so its weight in the filled states and at the Fermi level can be too high.", "The remaining notes are on the crystal's structure and ground state.", "Ho is calculated as trivalent, with its 4f electrons held in the core, so their moment and levels are left out. Its PAW file is pslibrary's, regenerated with an added f projector that was set by agreement with VASP."], "structure": {"cell": {"a": 3.381}, "sites": [["Ho", "1a", 0, 0, 0], ["Rh", "1b", 0.5, 0.5, 0.5]], "relaxed_in": "r²SCAN", "starting_structure": "a measured one from the Crystallography Open Database"}, "values": {"filled_shells": {"Ho 5d": {"electrons_per_atom": 2.0, "centre_eV": -2.7, "lower_mark_eV": -4.0, "upper_mark_eV": -0.8}, "Rh 4d": {"electrons_per_atom": 8.4, "centre_eV": -2.59, "lower_mark_eV": -3.7, "upper_mark_eV": -1.5}}, "states_at_the_fermi_level_per_eV_per_atom": 0.41, "mean_states_per_eV_per_atom_in_ranges_from_the_fermi_level": {"−1.5 to 0 eV": 0.45, "−0.3 to 0 eV": 0.32, "0 to 0.3 eV": null, "0 to 1.5 eV": 0.61}, "shares_at_the_fermi_level_percent": {"Rh 4d": 48, "Ho 5d": 36, "the rest": 16}, "states_at_the_fermi_level_per_eV_per_atom_of_its_element": {"Ho 5d": 0.29, "Rh 4d": 0.4}}, "ground_state": {"method": "r²SCAN", "program": "our DFT code", "energy_above_hull_meV_per_atom": 0, "magnetic_order_without_4f_moments": "none"}, "notes_on_the_results": {"notes": ["No value is given for the mean density of states from 0 to 0.3 eV, since the k-mesh may be too coarse for it.", "Within 1.5 eV of the Fermi level the density of states, per eV and atom and averaged over about 0.1 eV, is highest (0.84) at +1.40 eV. Within 1.5 eV of the Fermi level it is lowest (0.31) at −0.25 eV.", "The remaining notes are on the crystal's structure and ground state.", "In r²SCAN the crystal came out without moments, but a metal with much Ho can have a lower state with weak 5d moments, as the element has. Its formation energy, and any height above the hull, would then be slightly too high."]}, "run_times": {"this_property": ["Our DFT code, r²SCAN single point with density of states (2 atoms, 11×11×11 k-mesh, 19×19×19 k-mesh for the density of states): 4 s on 4 vCPUs (AMD EPYC)."]}}